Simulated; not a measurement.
{"material": "amorphous SiO₂/largely crystalline HfO₂ with an oxide layer of 75% Dy and 25% Cs", "family": "dipole layers between amorphous silica and largely crystalline hafnia", "design": {"dopant": "Dy", "codopant": "Cs", "share": 25}, "added_cations_1e14_per_cm2": {"Cs": 1.81, "Dy": 5.44}, "method": "Learned potentials made this structure. NEP89 quenched the two films, and PET-MAD relaxed them, and then, with every mass set to 25 u, melted the middle of the stack at 5000 K, held it at 3200 K for 4.5 ps, cooled it to 1400 K in 9 ps and then to 100 K, and relaxed it. r²SCAN in our DFT code at 500 eV (PAW, Γ point, dipole correction) then relaxed it for up to 12 steps, towards 0.12 eV/Å. Atoms tagged 0 stayed where the potentials put them, and those tagged 2 moved as one body. The undoped stacks' and crystalline oxides' values were calculated beforehand in our DFT code, with the same PAW files. A threshold shift is the vacuum step of a blank, which is the same stack with a layer of HfO₂, less this stack's. The learned potential is poor for open 4f shells, so it melted Y in place of Dy, and only the DFT relaxation tells the two apart. There Dy is trivalent, with its 4f electrons held in the core, so their levels are left out of the gap.", "check_against_measurements": "This method missed its check: for six elements, differences between mean shifts were 0.32 V off, where 0.25 was allowed and predicting no change gives 0.44. That supports a large change's direction, and not its size. The other quantities are unchecked. No measured shift was compared for Cs. Measured with Dy alone, in other stacks: about −0.25 V from a 1 nm cap, of which an unknown share reached the interface (Van Elshocht et al., Journal of Vacuum Science and Technology B 27, 209, 2009).", "limits": "There is no silicon channel, gate metal or fixed charge, and the layer was put at the interface by hand. The potentials have no explicit long-range electrostatics. PET-MAD's energies favour large dipoles more than r²SCAN's do, so it probably exaggerates differences between layers. The slab's free faces can set its gap. The melt's height is fixed by an assumed volume for each oxide, which the added thickness mostly repeats.", "note": "This is one small glass. Its step scatters from glass to glass by 0.6 to 1.2 V, depending on the layer, so only the mean of many is a prediction. A state's shares are as our DFT code divides it among the atoms, and another division would give other shares.", "caution": "Some of these results are doubtful; see the notes after them.", "zero_of_the_shifts": "The blank only adds HfO₂ to HfO₂, which should shift nothing, yet its vacuum step lies 0.26 ± 0.05 V from that of the stack with no layer, for an unknown cause. So the zero of these shifts is unsure by about that much, and those from the blank were mostly more negative than the measured ones.", "threshold_shift_of_all_cells_V": {"mean": -0.76, "standard_error": 0.079, "cells": 125, "mean_from_the_stack_with_no_layer": -0.489}, "r2SCAN": {"vacuum_step_hafnia_less_silica_eV": -0.649, "slab_gap_eV": 3.529, "highest_filled_state_shares": {"Si": 0.0, "O": 0.95, "Hf": 0.05, "Dy": 0.0, "Cs": 0.0}, "lowest_empty_state_shares": {"Si": 0.0, "O": 0.43, "Hf": 0.57, "Dy": 0.0, "Cs": 0.0}, "threshold_shift_V": -0.511, "largest_force_left_eV_per_angstrom": 0.069, "dopants": {"Cs": {"effective_coordination_number": 8.61, "oxygen_bond_angstrom": 3.22, "share_of_its_oxygens_on_Si": 0.72, "share_of_its_oxygens_on_Hf": 0.22}, "Dy": {"effective_coordination_number": 5.54, "oxygen_bond_angstrom": 2.269, "share_of_its_oxygens_on_Si": 0.32, "share_of_its_oxygens_on_Hf": 0.68}}, "Si_O_Si_bridges": 44, "oxygens_on_one_Si": 8, "O_O_bonds": 0}, "structure_from_the_learned_potentials": {"cell_angstrom": [10.5, 10.5, 30.0], "elements": "Si Si O O Si O Si O Si Si O O O O O O Si O O Si O O Si O O O O O Si O O O O Si O O Si Si O O Si O Si Si O O Si Si O O O O O O Si O O O O O O O Si O O Si O Si Si O O Si O O O O O O Hf O Hf O O O Hf O O O O O O O Hf O O Hf O O O Hf O Hf Hf Hf Hf O Hf O Hf Hf O Hf O O O O O Hf O O Hf Hf O O Hf Hf O O O O O O O O O Hf Hf O O O Hf O Hf Hf Dy Dy O Cs Dy O O O Cs O O Dy O O Dy Dy O O", "tags": "010100001110000111011110010011111110011000011100010101100011100111101110222111122111211111221222111121221221211221212112212121111211122211211112111111111111111111", "positions_angstrom": [[4.026, 0.804, 6.243], [9.114, 4.356, 10.918], [7.85, 9.579, 5.397], [8.112, 5.545, 11.274], [6.425, 9.243, 6.155], [7.815, 1.216, 8.611], [9.622, 6.257, 6.072], [5.628, 2.714, 8.89], [2.681, 7.723, 9.25], [6.174, 2.58, 12.658], [7.416, 3.37, 13.273], [0.784, 2.546, 5.552], [5.471, 4.987, 5.603], [0.204, 5.222, 5.372], [9.85, 6.064, 7.691], [4.273, 7.347, 8.731], [7.043, 2.254, 9.681], [2.221, 9.288, 8.948], [6.724, 6.075, 7.664], [5.732, 6.576, 8.986], [10.367, 4.714, 9.937], [3.415, 3.663, 10.173], [9.322, 9.036, 11.242], [9.876, 7.841, 5.725], [8.093, 5.905, 5.563], [1.78, 1.322, 9.907], [2.8, 4.302, 5.491], [1.184, 4.244, 7.565], [0.773, 3.333, 12.957], [9.283, 1.003, 14.716], [1.648, 6.488, 8.839], [4.951, 3.686, 12.33], [0.796, 1.833, 12.31], [4.643, 3.965, 9.172], [5.463, 5.191, 9.793], [3.598, 0.368, 7.776], [8.024, 10.09, 8.52], [1.656, 8.388, 11.854], [6.556, 7.37, 10.169], [4.524, 2.376, 6.087], [1.084, 0.961, 5.855], [5.212, 10.276, 5.771], [9.383, 9.387, 5.967], [7.238, 6.862, 11.6], [9.924, 4.021, 12.313], [2.22, 4.014, 12.528], [1.238, 4.073, 5.953], [2.177, 0.593, 8.565], [4.113, 4.438, 7.744], [6.507, 1.808, 11.175], [6.049, 7.687, 5.756], [2.766, 7.665, 10.899], [2.629, 0.649, 5.375], [8.448, 9.543, 9.974], [9.075, 10.203, 13.78], [6.734, 9.429, 7.757], [9.28, 9.691, 7.572], [1.032, 0.646, 7.443], [8.234, 3.3, 10.052], [9.625, 10.274, 12.243], [2.046, 9.99, 11.884], [10.432, 10.447, 5.274], [4.257, 4.004, 6.186], [8.366, 7.984, 12.003], [0.554, 3.294, 14.542], [1.93, 1.023, 11.521], [0.241, 8.302, 11.008], [0.467, 5.274, 8.585], [3.49, 3.332, 11.762], [6.374, 6.876, 12.944], [3.342, 1.714, 11.899], [6.55, 6.152, 6.07], [5.459, 9.745, 23.914], [7.925, 8.326, 22.572], [2.91, 9.869, 24.028], [9.489, 3.106, 19.564], [1.432, 6.555, 20.287], [0.117, 1.159, 21.98], [2.601, 2.702, 18.66], [10.433, 9.897, 24.07], [9.761, 1.322, 23.718], [3.703, 0.858, 18.829], [0.159, 8.218, 22.008], [6.84, 2.79, 20.122], [9.528, 4.66, 23.585], [1.705, 7.88, 13.353], [7.332, 2.986, 16.131], [9.207, 8.45, 18.081], [6.549, 1.199, 18.08], [0.221, 4.735, 21.942], [3.021, 6.526, 23.955], [7.949, 4.474, 22.401], [5.466, 1.383, 19.8], [0.525, 2.985, 23.864], [8.394, 6.352, 24.045], [6.681, 9.93, 22.344], [6.305, 9.999, 20.201], [3.706, 8.494, 18.772], [5.405, 4.807, 21.965], [2.592, 6.647, 18.557], [5.489, 1.27, 22.109], [5.374, 7.901, 19.785], [4.164, 8.209, 23.466], [1.854, 2.981, 22.338], [7.751, 9.849, 18.266], [2.677, 8.236, 22.052], [1.566, 9.932, 22.421], [7.253, 9.595, 16.315], [4.216, 1.022, 23.718], [10.28, 1.186, 19.835], [4.361, 3.22, 19.532], [9.586, 8.001, 23.622], [0.334, 6.412, 23.926], [9.616, 8.848, 14.538], [2.755, 4.774, 22.111], [1.421, 2.805, 20.342], [5.742, 1.713, 24.726], [5.82, 4.606, 19.95], [6.634, 8.091, 18.347], [8.612, 2.932, 24.426], [6.89, 6.301, 22.528], [0.084, 4.859, 19.808], [8.0, 0.842, 22.997], [1.152, 1.207, 18.348], [4.284, 4.91, 23.62], [0.904, 4.7, 16.522], [1.899, 4.656, 18.625], [1.212, 8.16, 18.31], [5.34, 8.277, 21.814], [3.44, 2.986, 23.789], [9.112, 10.01, 20.108], [9.763, 3.366, 16.768], [9.349, 6.486, 20.1], [5.513, 6.738, 23.902], [2.694, 1.118, 22.197], [1.648, 6.436, 22.357], [7.991, 2.816, 18.035], [0.004, 5.858, 15.186], [5.972, 4.265, 24.406], [10.227, 5.592, 17.934], [2.271, 9.914, 18.299], [7.066, 4.642, 18.359], [10.295, 8.259, 19.806], [6.802, 2.779, 23.487], [6.95, 1.02, 15.301], [8.696, 4.266, 14.852], [1.675, 9.978, 16.379], [5.133, 9.659, 11.754], [8.178, 6.484, 17.924], [2.165, 2.975, 16.698], [1.261, 9.963, 20.244], [9.129, 0.985, 17.958], [4.799, 4.823, 15.179], [4.442, 6.081, 19.273], [7.743, 6.128, 15.756], [7.527, 7.963, 14.645], [7.463, 10.012, 13.674], [6.704, 6.444, 20.496], [0.963, 7.869, 15.351], [0.401, 1.472, 16.204], [5.569, 1.542, 13.723], [2.327, 6.32, 16.581]]}, "structure_after_r2SCAN": {"cell_angstrom": [10.5, 10.5, 30.0], "elements": "Si Si O O Si O Si O Si Si O O O O O O Si O O Si O O Si O O O O O Si O O O O Si O O Si Si O O Si O Si Si O O Si Si O O O O O O Si O O O O O O O Si O O Si O Si Si O O Si O O O O O O Hf O Hf O O O Hf O O O O O O O Hf O O Hf O O O Hf O Hf Hf Hf Hf O Hf O Hf Hf O Hf O O O O O Hf O O Hf Hf O O Hf Hf O O O O O O O O O Hf Hf O O O Hf O Hf Hf Dy Dy O Cs Dy O O O Cs O O Dy O O Dy Dy O O", "tags": "010100001110000111011110010011111110011000011100010101100011100111101110222111122111211111221222111121221221211221212112212121111211122211211112111111111111111111", "positions_angstrom": [[4.026, 0.804, 6.243], [9.067, 4.343, 10.852], [7.85, 9.579, 5.397], [8.066, 5.538, 11.14], [6.425, 9.243, 6.155], [7.815, 1.216, 8.611], [9.622, 6.257, 6.072], [5.628, 2.714, 8.89], [2.666, 7.72, 9.229], [6.074, 2.553, 12.54], [7.304, 3.397, 13.064], [0.784, 2.546, 5.552], [5.471, 4.987, 5.603], [0.204, 5.222, 5.372], [9.85, 6.064, 7.691], [4.245, 7.342, 8.688], [7.028, 2.236, 9.654], [2.221, 9.289, 8.936], [6.724, 6.075, 7.664], [5.696, 6.566, 8.953], [10.358, 4.693, 9.92], [3.349, 3.6, 10.092], [9.289, 8.968, 11.2], [9.876, 7.841, 5.725], [8.093, 5.905, 5.563], [1.723, 1.278, 9.904], [2.8, 4.302, 5.491], [1.184, 4.244, 7.565], [0.673, 3.275, 12.862], [9.022, 0.955, 14.587], [1.637, 6.483, 8.824], [4.853, 3.66, 12.218], [0.699, 1.766, 12.254], [4.625, 3.951, 9.17], [5.412, 5.199, 9.79], [3.598, 0.368, 7.776], [8.024, 10.09, 8.52], [1.596, 8.326, 11.818], [6.537, 7.386, 10.086], [4.524, 2.376, 6.087], [1.084, 0.961, 5.855], [5.212, 10.276, 5.771], [9.383, 9.387, 5.967], [7.184, 6.832, 11.504], [9.832, 3.975, 12.252], [2.109, 3.968, 12.434], [1.238, 4.073, 5.953], [2.177, 0.593, 8.565], [4.113, 4.438, 7.744], [6.462, 1.748, 11.107], [6.049, 7.687, 5.756], [2.743, 7.644, 10.875], [2.629, 0.649, 5.375], [8.409, 9.512, 9.958], [8.89, 10.126, 13.686], [6.734, 9.429, 7.757], [9.28, 9.691, 7.572], [1.032, 0.646, 7.443], [8.213, 3.281, 9.99], [9.561, 10.202, 12.206], [1.984, 9.93, 11.893], [10.432, 10.447, 5.274], [4.257, 4.004, 6.186], [8.344, 7.903, 11.953], [0.442, 3.194, 14.437], [1.86, 0.955, 11.51], [0.209, 8.263, 10.922], [0.467, 5.274, 8.585], [3.39, 3.284, 11.686], [6.268, 6.836, 12.803], [3.258, 1.672, 11.878], [6.55, 6.152, 6.07], [5.154, 9.512, 23.634], [7.62, 8.093, 22.291], [2.604, 9.636, 23.747], [9.228, 2.881, 19.335], [1.153, 6.357, 20.003], [-0.185, 0.932, 21.7], [2.356, 2.472, 18.414], [10.127, 9.663, 23.79], [9.456, 1.089, 23.437], [3.462, 0.629, 18.556], [-0.144, 7.975, 21.728], [6.584, 2.546, 19.864], [9.223, 4.426, 23.304], [1.57, 7.764, 13.292], [7.119, 2.834, 15.915], [8.965, 8.226, 17.798], [6.3, 0.977, 17.784], [-0.077, 4.506, 21.659], [2.716, 6.293, 23.675], [7.644, 4.241, 22.12], [5.216, 1.149, 19.51], [0.22, 2.752, 23.584], [8.089, 6.119, 23.765], [6.376, 9.697, 22.064], [6.056, 9.769, 19.918], [3.443, 8.257, 18.536], [5.101, 4.573, 21.679], [2.35, 6.419, 18.31], [5.184, 1.037, 21.828], [5.116, 7.659, 19.51], [3.859, 7.975, 23.185], [1.549, 2.748, 22.058], [7.502, 9.613, 18.049], [2.372, 8.002, 21.771], [1.26, 9.699, 22.141], [6.996, 9.364, 16.103], [3.911, 0.789, 23.438], [10.02, 0.951, 19.565], [4.126, 2.985, 19.242], [9.281, 7.768, 23.342], [0.029, 6.179, 23.646], [9.454, 8.798, 14.474], [2.449, 4.54, 21.83], [1.149, 2.565, 20.071], [5.437, 1.479, 24.446], [5.567, 4.365, 19.678], [6.385, 7.859, 18.091], [8.306, 2.699, 24.146], [6.585, 6.067, 22.248], [-0.179, 4.63, 19.531], [7.695, 0.609, 22.716], [0.906, 0.979, 18.093], [3.978, 4.676, 23.339], [0.706, 4.51, 16.28], [1.642, 4.428, 18.388], [0.967, 7.937, 17.966], [5.033, 8.049, 21.529], [3.135, 2.753, 23.508], [8.862, 9.754, 19.845], [9.573, 3.148, 16.588], [9.081, 6.263, 19.833], [5.208, 6.505, 23.622], [2.389, 0.884, 21.916], [1.342, 6.203, 22.077], [7.768, 2.599, 17.801], [-0.222, 5.713, 14.998], [5.667, 4.032, 24.126], [9.988, 5.4, 17.679], [2.041, 9.696, 18.049], [6.824, 4.411, 18.112], [10.06, 8.012, 19.515], [6.496, 2.546, 23.206], [6.698, 0.84, 15.189], [8.517, 4.115, 14.707], [1.51, 9.816, 16.131], [5.073, 9.639, 11.598], [7.921, 6.259, 17.718], [1.985, 2.757, 16.473], [0.993, 9.72, 19.966], [8.872, 0.76, 17.731], [4.689, 4.732, 15.102], [4.21, 5.838, 18.953], [7.535, 5.937, 15.564], [7.413, 7.824, 14.508], [7.297, 9.899, 13.518], [6.437, 6.207, 20.218], [0.756, 7.718, 15.274], [0.237, 1.297, 15.971], [5.455, 1.52, 13.589], [2.137, 6.087, 16.343]]}, "notes_on_the_results": {"known_limit": "Where our DFT code holds a lanthanide's 4f shell in the core, it uses pslibrary's PAW files with an added f projector. That projector was set by agreement with VASP, so a repeat in VASP isn't wholly independent. "}, "run_times": ["melt and quench of 2 cells with the learned potential PET-MAD, 64 runs (162 atoms): 1,912 to 5,877 s each on 4 vCPUs (AMD EPYC, Intel Xeon).", "r²SCAN relaxation in our DFT code, 126 runs (162 atoms): 134 to 1,678 s each on 16 vCPUs (AMD EPYC, Intel Xeon).", "HSE06 single point in our DFT code, 4 runs (162 atoms): 499 to 772 s each on 16 vCPUs (AMD EPYC)."]}